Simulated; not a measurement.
{"formula": "C11H10N2O", "space_group": "Cc", "property": "Bader charges", "method": {"name": "r²SCAN+rVV10, with Bader's analysis of the density", "program": "our DFT code", "known_error": "In our tests on over 100 crystals, our DFT code's and VASP's mean charges of an element differed by 0.01 e in the median, and by about 0.3 e at most, in perchlorates, where our DFT code's match a calculation with all the electrons."}, "notes": ["Sites are numbered by element in the order of the structure's list, and are given only where an element's atoms differ by 0.05 e or more.", "A Bader charge is not an oxidation state: in a salt it's usually smaller, and in an alloy it also counts how the atoms share the space.", "Our own script averages the atoms' charges, and gives any maximum of the density on a bond between two like atoms of a non-metal or metalloid to those atoms.", "The remaining notes are on the crystal's structure and ground state.", "In a crystal of molecules, the gap in r²SCAN+rVV10 was typically 35 to 45% narrower than by G₀W₀ in our tests."], "values": {"mean_charges_e": {"C": 0.18, "H": 0.07, "O": -1.24, "N": -0.71}, "charges_of_unlike_sites_e": {"C1": -0.01, "C2": -0.02, "C3": -0.03, "C4": -0.03, "C5": 1.48, "C6": 0.32, "C7": 0.0, "C8": 0.18, "C9": 0.19, "C10": -0.03, "C11": -0.05, "N1": -0.84, "N2": -0.59}, "mean_basin_volumes_Å3": {"C": 9.6, "H": 6.3, "O": 17.4, "N": 11.0}}, "structure": {"cell": {"a": 17.112, "b": 6.911, "c": 7.195, "beta": 102.97}, "sites": [["C", "4a", 0, 0.0307, 0], ["C", "4a", 0.0325, 0.3699, 0.4836], ["C", "4a", 0.0721, 0.0357, 0.4668], ["C", "4a", 0.0884, 0.2329, 0.4591], ["C", "4a", 0.1425, 0.0758, 0.9399], ["C", "4a", 0.169, 0.2599, 0.4158], ["C", "4a", 0.2392, 0.336, 0.5709], ["C", "4a", 0.3089, 0.215, 0.5412], ["C", "4a", 0.3176, 0.1794, 0.344], ["C", "4a", 0.4437, 0.3941, 0.025], ["C", "4a", 0.4602, 0.1965, 0.0181], ["H", "4a", 0.0459, 0.5228, 0.477], ["H", "4a", 0.1637, 0.3417, 0.2832], ["H", "4a", 0.2287, 0.3093, 0.7132], ["H", "4a", 0.2473, 0.4906, 0.5522], ["H", "4a", 0.28, 0.2561, 0.2258], ["H", "4a", 0.36, 0.1968, 0.6602], ["H", "4a", 0.3748, 0.1326, 0.3196], ["H", "4a", 0.3866, 0.44, 0.0513], ["H", "4a", 0.4148, 0.0949, 0.0393], ["H", "4a", 0.4883, 0.3156, 0.5063], ["O", "4a", 0.1546, 0.2503, 0.9572], ["N", "4a", 0.1933, 0.0591, 0.3886], ["N", "4a", 0.2777, 0.0319, 0.4393]], "relaxed_in": "r²SCAN+rVV10", "starting_structure": "a measured one from the Crystallography Open Database"}, "ground_state": {"method": "r²SCAN+rVV10", "program": "our DFT code", "energy_above_hull_meV_per_atom": 262, "magnetic_order": "none"}, "run_times": {"this_property": ["Our DFT code, r²SCAN+rVV10 single point with Bader charges (48 atoms, 120 k-points): 42 s on 16 vCPUs (AMD EPYC)."]}}